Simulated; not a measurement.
{"formula": "Sc4CoRh3", "space_group": "Pmmm", "property": "magnetocrystalline anisotropy and orbital moments", "method": {"name": "r²SCAN with spin–orbit coupling, in the projected form, by second variation, summed by tetrahedra", "program": "dft", "known_error": "On 20 ferromagnetic metals in our tests, given their measured structures and orders, it had the measured easy direction for 16 and the anisotropy constant within a factor of two for 10, but another order can reverse its sign. r²SCAN has no unique form for spins that can tilt. On 60 random magnets with small cells, in the DFT code but with smearing, older PAW data and coarser k-meshes, the spin–orbit part in its multicollinear form, which we trust less, differed from the projected form's by a median of 21%, and had the other sign for 6. In the projected form, second variation came within 10% of self-consistent runs for 56 of the 58 of those that had both."}, "notes": ["The anisotropy is for 0 K, and includes the dipolar energy. We haven't tested the orbital moments against measurements.", "An element's sites are numbered as they come in the structure.", "The remaining notes are on the crystal's structure and ground state.", "r²SCAN puts the magnetic metals Cr, Fe and Co too low in energy beside many of their compounds, so one that has been made can seem unstable, most of all where that element is among its competing phases.", "r²SCAN can give a metal moments that are too large, or that the real one lacks, and can choose the wrong order."], "structure": {"cell": {"a": 3.183, "b": 4.527, "c": 9.071}, "sites": [["Sc", "1a", 0, 0, 0], ["Sc", "1c", 0, 0, 0.5], ["Sc", "2r", 0, 0.5, 0.246], ["Co", "1f", 0.5, 0.5, 0], ["Rh", "1h", 0.5, 0.5, 0.5], ["Rh", "2s", 0.5, 0, 0.2499]], "relaxed_in": "r²SCAN", "starting_structure": "a calculated one from the Alexandria database"}, "values": {"anisotropy_constant_MJ_per_m3": 0.14, "anisotropy_energy_meV_per_magnetic_atom": 0.11, "easy_axis": "a", "hard_axis": "b", "direction_is_clear_of_the_k_point_error": true, "orbital_moments_μB": {"spins along a": {"Co": 0.048, "Rh1": 0.012}, "spins along c": {"Co": 0.045, "Rh1": 0.009}}}, "ground_state": {"method": "r²SCAN", "program": "dft", "energy_above_hull_meV_per_atom": 3, "magnetic_order": "antiferromagnetic"}, "notes_on_the_results": {"notes": ["In the calculated order, spins are parallel out to 3.18 Å, and opposed in all of the Co–Co pairs at 4.53 Å and in all at 5.53 Å. The real crystal's pattern can be another.", "Spin–orbit coupling is added to the collinear state by second variation. In r²SCAN the spin moments within atomic spheres are Sc3 ±0.07, Co ±1.36, Rh1 ±0.15 μB.", "The easiest direction is a. Spins along c cost 0.114 meV per magnetic atom more, and along b, the hardest, 0.125. The barrier between the first two is K = 0.139 MJ/m³, to within about 0.014 from the k-points and how they are summed.", "In meV per magnetic atom, the energy along c less that along a is made of +0.117 from spin–orbit coupling in second variation with smearing, −0.008 from removing the smearing and +0.005 from the dipolar fields between the atoms (without a sample's shape). Half the change in each element's spin–orbit energy is Sc −0.010, Co +0.034, Rh +0.088. That splits what two elements cause together equally between them, and would add up to the first part if second order were exact.", "Orbital moments are means over a site's atoms, projected on orthogonalised (Löwdin) atomic orbitals, in second variation, and positive where parallel to the atom's spin.", "The dipolar part is summed over the spin density of the run without spin–orbit coupling. It leaves out each atom's field on itself, taking an atom to be all the points that lie nearest to it. With touching spheres as the atoms, it would be +0.003 meV per magnetic atom, in place of +0.005.", "In its projected form, r²SCAN sees the spin density only along the direction that is being tested, so a tilt of the spins away from that direction has no exchange field.", "The finest k-mesh has 1,296 points. The directions' energies are summed on it by tetrahedra, which have no smearing but converge more slowly with the k-mesh. The density, the spin and orbital moments and the elements' shares have a Gaussian smearing of 0.1 eV. The PAW data and the cutoff, of 561 eV, are the defaults of the DFT code."]}, "run_times": {"this_property": ["r²SCAN single point (16 atoms, 162 k-points, spin-polarised): 72 s on 8 vCPUs (Intel Xeon).", "NumPy and SciPy, dipolar sum over the spin density: 14 s on 8 vCPUs (Intel Xeon).", "r²SCAN single point with force-theorem magnetic anisotropy, continued from the converged state (16 atoms, 162 k-points, 1,296-point k-mesh for the non-self-consistent bands, spin-polarised): 12 min on 8 vCPUs (Intel Xeon).", "Together these used 1.7 vCPU-hours."]}}